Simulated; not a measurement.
{"formula": "Nb4VNi4P4", "space_group": "I4/m", "property": "orbital make-up of the electronic states", "method": {"name": "r²SCAN, with Löwdin's projections of the states", "program": "our DFT code", "known_error": "In our tests on 61 crystals, our DFT code and VASP agreed within 0.05 eV on a centre and 1 point on a share nine times in ten, but another choice of orbitals often changes a share by 10 to 60% of itself, and typically moves a centre by 0.1 eV, or by 0.3 for an early metal's d and 0.7 for a metal's p."}, "notes": ["Our DFT code projects the states on free atoms' orbitals, made orthogonal by Löwdin's method, and our own script averages over energy, so counts and shares are approximate.", "A shell's centre is the mean energy of the middle 80% of its filled states, over all its element's atoms, and its marks are the means around their 10% and 90% points. Its count includes its share of the bonds, so a formally empty shell has one too.", "Energies are from the Fermi level, and states are counted down to −12 eV, or −17 for Nb 4d, V 3d and P 3p. A shell may have gaps between its marks, so its centre is a mean and needn't be a level. Weight in a distant band can pull a mark far out, and the centre too.", "Densities of states are of both spins, and are converged to about 5%, except beside narrow peaks and in dips. Those at the Fermi level are averaged over about 0.1 eV, so beside a steep edge they take in its tail.", "The rest of the states lies in shells that aren't named, such as most elements' outer s, or in no orbital, as between the atoms. Most metals' empty p shells aren't projected on, so their neighbours' counts and shares take in part of that weight."], "values": {"filled_shells": {"Nb 4d": {"electrons_per_atom": 4.5, "centre_eV": -3.19, "lower_mark_eV": -7.7, "upper_mark_eV": -0.7}, "V 3d": {"electrons_per_atom": 3.9, "centre_eV": -1.98, "lower_mark_eV": -4.7, "upper_mark_eV": -0.5}, "Ni 3d": {"electrons_per_atom": 8.8, "centre_eV": -2.39, "lower_mark_eV": -4.5, "upper_mark_eV": -0.8}, "P 3p": {"electrons_per_atom": 3.7, "centre_eV": -5.53, "lower_mark_eV": -7.3, "upper_mark_eV": -2.7}}, "states_at_the_fermi_level_per_eV_per_atom": 0.45, "mean_states_per_eV_per_atom_in_ranges_from_the_fermi_level": {"−1.5 to 0 eV": 0.79, "−0.3 to 0 eV": 0.52, "0 to 0.3 eV": 0.41, "0 to 1.5 eV": 0.55}, "shares_at_the_fermi_level_percent": {"Nb 4d": 41, "Ni 3d": 34, "V 3d": 13, "P 3p": 7, "the rest": 6}, "states_at_the_fermi_level_per_eV_per_atom_of_its_element": {"Nb 4d": 0.6, "V 3d": 0.76, "Ni 3d": 0.5, "P 3p": 0.096}}, "structure": {"cell": {"a": 9.793, "c": 3.514}, "sites": [["Nb", "8h", 0.308, 0.3725, 0], ["V", "2a", 0, 0, 0], ["Ni", "8h", 0.1098, 0.5851, 0], ["P", "8h", 0.0557, 0.2569, 0]], "relaxed_in": "r²SCAN", "starting_structure": "a calculated one, made by putting other elements into a structure from the Materials Project or the Crystallography Open Database and relaxing it with the learned potential PET-OMat"}, "ground_state": {"method": "r²SCAN", "program": "our DFT code", "energy_above_hull_meV_per_atom": 0, "magnetic_order": "none"}, "notes_on_the_results": {"notes": ["Within 1.5 eV of the Fermi level the density of states, per eV and atom and averaged over about 0.1 eV, is highest (1.18) at −1.25 eV. Within 1.5 eV of the Fermi level it is lowest (0.35) at +0.35 eV."]}, "run_times": {"this_property": ["Our DFT code, r²SCAN single point with density of states (13 atoms, 11×11×11 k-mesh, 20×20×20 k-mesh for the density of states): 3.5 min on 16 vCPUs (Intel Xeon)."]}}